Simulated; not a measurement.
{"material": "amorphous SiO₂/largely crystalline HfO₂ with an oxide layer of 75% Tb and 25% Ti", "family": "dipole layers between amorphous silica and largely crystalline hafnia", "design": {"dopant": "Ti", "codopant": "Tb", "share": 75}, "added_cations_1e14_per_cm2": {"Tb": 5.44, "Ti": 1.81}, "method": "Learned potentials made this structure. NEP89 quenched the two films, and PET-MAD relaxed them, and then, with every mass set to 25 u, melted the middle of the stack at 5000 K, held it at 3200 K for 4.5 ps, cooled it to 1400 K in 9 ps and then to 100 K, and relaxed it. r²SCAN in our DFT code at 500 eV (PAW, Γ point, dipole correction) then relaxed it for up to 12 steps, towards 0.12 eV/Å. Atoms tagged 0 stayed where the potentials put them, and those tagged 2 moved as one body. The undoped stacks' and crystalline oxides' values were calculated beforehand in our DFT code, with the same PAW files. A threshold shift is the vacuum step of a blank, which is the same stack with a layer of HfO₂, less this stack's. The learned potential is poor for open 4f shells, so it melted Y in place of Tb, and only the DFT relaxation tells the two apart. There Tb is trivalent, with its 4f electrons held in the core, so their levels are left out of the gap.", "check_against_measurements": "This method missed its check: for six elements, differences between mean shifts were 0.32 V off, where 0.25 was allowed and predicting no change gives 0.44. That supports a large change's direction, and not its size. The other quantities are unchecked. No measured shift was compared for Tb. Measured with Ti alone, in other stacks: about +0.25 V for 1 nm of its oxide (Maeng et al., Applied Physics Letters 96, 082905, 2010).", "limits": "There is no silicon channel, gate metal or fixed charge, and the layer was put at the interface by hand. The potentials have no explicit long-range electrostatics. PET-MAD's energies favour large dipoles more than r²SCAN's do, so it probably exaggerates differences between layers. The slab's free faces can set its gap. The melt's height is fixed by an assumed volume for each oxide, which the added thickness mostly repeats.", "note": "This is one small glass. Its step scatters from glass to glass by 0.6 to 1.2 V, depending on the layer, so only the mean of many is a prediction. A state's shares are as our DFT code divides it among the atoms, and another division would give other shares.", "caution": "Some of these results are doubtful; see the notes after them.", "zero_of_the_shifts": "The blank only adds HfO₂ to HfO₂, which should shift nothing, yet its vacuum step lies 0.26 ± 0.05 V from that of the stack with no layer, for an unknown cause. So the zero of these shifts is unsure by about that much, and those from the blank were mostly more negative than the measured ones. This layer's mean shift is negative from the blank and positive from the stack with no layer, so the calculation doesn't show which way it moves a threshold.", "threshold_shift_of_all_cells_V": {"mean": -0.257, "standard_error": 0.068, "cells": 128, "mean_from_the_stack_with_no_layer": 0.008}, "r2SCAN": {"vacuum_step_hafnia_less_silica_eV": -1.64, "slab_gap_eV": 3.764, "highest_filled_state_shares": {"O": 0.95, "Si": 0.02, "Hf": 0.01, "Tb": 0.02, "Ti": 0.01}, "lowest_empty_state_shares": {"O": 0.2, "Si": 0.01, "Hf": 0.01, "Tb": 0.03, "Ti": 0.75}, "threshold_shift_V": 0.047, "largest_force_left_eV_per_angstrom": 0.119, "dopants": {"Tb": {"effective_coordination_number": 5.05, "oxygen_bond_angstrom": 2.262, "share_of_its_oxygens_on_Si": 0.25, "share_of_its_oxygens_on_Hf": 0.67}, "Ti": {"effective_coordination_number": 4.05, "oxygen_bond_angstrom": 1.867, "share_of_its_oxygens_on_Si": 0.38, "share_of_its_oxygens_on_Hf": 0.25}}, "Si_O_Si_bridges": 44, "oxygens_on_one_Si": 8, "O_O_bonds": 0}, "structure_from_the_learned_potentials": {"cell_angstrom": [10.5, 10.5, 29.0], "elements": "O O O Si O O Si O O Si Si Si O O Si Si O Si O Si O Si Si Si O O Si O Si O O O Si Si O O Si O O Si O O Si O O O O O O O O O O Si O Si Si O O Si O O O O O O O O Si O O O O O O O Hf Hf Hf Hf Hf Hf O Hf O Hf O O O O Hf O Hf O O O Hf O O Hf O O O O O O Hf Hf O O O O Hf Hf O O O O O O O O O O Hf O O O O O Hf Hf Hf Hf O Hf O Hf O O O O O Hf O O O O O O O Tb Tb O O Tb O O O Tb Tb O Ti Ti Tb", "tags": "100100001000001110111101111100100010100001000010111100110001100001110101211222212111111212221122221122111111212121212111212221212211222212121221111111111111111111111", "positions_angstrom": [[8.347, 0.43, 13.639], [1.394, 6.51, 7.446], [8.62, 4.161, 5.189], [0.463, 6.519, 11.064], [8.257, 10.079, 8.729], [5.277, 7.773, 5.661], [3.845, 8.242, 6.229], [9.301, 0.424, 6.627], [4.964, 8.305, 10.187], [4.896, 7.31, 8.939], [1.675, 0.043, 8.814], [8.517, 4.153, 8.317], [9.757, 8.275, 7.36], [2.667, 0.768, 7.778], [8.232, 10.316, 10.359], [6.897, 2.597, 11.128], [5.71, 2.479, 12.225], [6.628, 7.547, 6.515], [4.353, 5.968, 9.689], [3.576, 0.771, 11.071], [4.191, 1.765, 9.953], [7.131, 6.909, 13.086], [4.367, 3.67, 6.232], [5.674, 8.983, 11.453], [9.572, 10.154, 11.269], [0.186, 7.425, 12.357], [8.499, 5.077, 11.14], [9.86, 5.417, 16.329], [2.022, 5.938, 6.064], [6.277, 7.185, 8.082], [7.152, 9.291, 10.939], [3.202, 4.806, 6.097], [3.911, 0.792, 6.767], [8.727, 9.536, 7.278], [6.36, 2.958, 9.63], [3.847, 7.892, 7.833], [9.775, 0.254, 12.802], [3.892, 2.138, 5.809], [4.679, 3.568, 7.821], [0.535, 7.675, 8.167], [0.061, 2.708, 6.358], [7.881, 3.721, 11.771], [7.195, 4.681, 5.859], [7.486, 8.92, 6.447], [1.434, 8.998, 8.411], [0.747, 5.16, 5.347], [8.336, 7.314, 14.137], [3.81, 9.864, 5.986], [0.01, 7.186, 9.632], [7.695, 1.258, 10.827], [6.013, 8.099, 12.817], [3.212, 1.726, 12.384], [7.202, 4.192, 7.397], [10.064, 4.243, 6.008], [7.74, 6.394, 11.692], [3.501, 5.694, 11.074], [5.148, 2.332, 8.75], [7.341, 6.294, 5.798], [0.371, 0.977, 8.613], [4.211, 3.041, 12.534], [2.295, 0.087, 10.339], [2.702, 7.331, 5.474], [9.688, 4.899, 7.46], [8.979, 2.593, 8.434], [5.714, 4.137, 5.381], [10.08, 5.159, 11.343], [3.771, 4.124, 11.431], [8.193, 5.038, 9.579], [9.943, 1.676, 7.482], [1.954, 5.981, 10.756], [5.21, 1.019, 7.763], [4.667, 10.232, 11.722], [9.998, 0.859, 23.811], [1.274, 6.792, 18.038], [6.528, 1.82, 19.923], [1.249, 3.253, 21.795], [3.001, 4.67, 22.276], [1.249, 2.007, 23.383], [8.254, 7.252, 23.386], [9.99, 5.673, 18.414], [6.501, 4.671, 22.276], [8.252, 2.929, 19.537], [4.954, 1.619, 17.974], [8.321, 8.211, 19.776], [1.269, 6.744, 14.758], [3.163, 0.336, 18.158], [6.512, 7.13, 19.943], [8.26, 8.501, 21.804], [8.141, 4.331, 18.09], [1.25, 5.78, 21.996], [10.002, 9.916, 22.289], [1.252, 8.502, 21.803], [1.233, 3.13, 19.7], [9.81, 8.533, 15.866], [10.005, 8.548, 23.766], [3.0, 8.55, 23.759], [8.25, 2.005, 23.381], [2.998, 3.302, 23.751], [4.701, 6.794, 18.228], [6.466, 5.714, 18.473], [9.999, 3.301, 23.756], [4.749, 0.532, 21.992], [10.075, 7.114, 19.893], [10.015, 9.618, 20.105], [6.479, 9.648, 20.144], [2.937, 7.148, 19.929], [4.711, 8.249, 19.714], [3.005, 5.687, 18.428], [4.752, 5.784, 21.988], [1.232, 4.28, 18.049], [6.498, 3.301, 23.747], [3.034, 4.403, 20.095], [2.998, 9.918, 22.285], [6.517, 0.296, 18.42], [3.005, 6.107, 23.804], [3.125, 5.228, 16.289], [8.252, 0.528, 21.997], [9.971, 4.4, 20.09], [6.456, 4.352, 20.109], [2.858, 1.904, 19.428], [3.0, 0.862, 23.807], [6.794, 2.85, 15.51], [1.248, 0.53, 21.998], [4.747, 3.258, 21.793], [6.5, 9.919, 22.284], [6.846, 10.275, 16.216], [6.502, 6.108, 23.804], [4.76, 9.56, 18.118], [8.256, 3.252, 21.795], [8.253, 5.781, 21.992], [7.945, 1.188, 15.43], [4.824, 2.954, 19.676], [4.748, 2.008, 23.377], [4.753, 7.254, 23.382], [10.001, 6.106, 23.808], [10.002, 4.668, 22.281], [9.883, 1.264, 15.975], [1.252, 7.253, 23.387], [1.438, 9.763, 18.086], [6.503, 8.55, 23.756], [3.049, 9.684, 20.116], [4.751, 8.506, 21.8], [6.498, 0.861, 23.805], [1.275, 8.343, 19.632], [8.15, 9.425, 18.184], [8.277, 6.869, 18.156], [4.808, 4.216, 18.088], [4.139, 3.652, 14.051], [8.04, 1.568, 17.92], [3.861, 6.49, 12.421], [0.073, 1.634, 12.898], [7.799, 8.173, 16.286], [4.445, 2.953, 16.236], [10.16, 1.937, 19.405], [6.542, 6.116, 16.422], [4.256, 5.904, 14.359], [0.236, 9.722, 13.692], [6.39, 5.676, 13.846], [1.152, 3.788, 14.888], [7.855, 4.787, 15.496], [1.149, 1.642, 14.713], [2.839, 1.367, 16.373], [10.402, 7.947, 14.193], [1.191, 5.246, 15.83], [9.94, 0.239, 18.005]]}, "structure_after_r2SCAN": {"cell_angstrom": [10.5, 10.5, 29.0], "elements": "O O O Si O O Si O O Si Si Si O O Si Si O Si O Si O Si Si Si O O Si O Si O O O Si Si O O Si O O Si O O Si O O O O O O O O O O Si O Si Si O O Si O O O O O O O O Si O O O O O O O Hf Hf Hf Hf Hf Hf O Hf O Hf O O O O Hf O Hf O O O Hf O O Hf O O O O O O Hf Hf O O O O Hf Hf O O O O O O O O O O Hf O O O O O Hf Hf Hf Hf O Hf O Hf O O O O O Hf O O O O O O O Tb Tb O O Tb O O O Tb Tb O Ti Ti Tb", "tags": "100100001000001110111101111100100010100001000010111100110001100001110101211222212111111212221122221122111111212121212111212221212211222212121221111111111111111111111", "positions_angstrom": [[8.5, 0.427, 13.443], [1.394, 6.51, 7.446], [8.62, 4.161, 5.189], [0.498, 6.526, 11.028], [8.257, 10.079, 8.729], [5.277, 7.773, 5.661], [3.845, 8.242, 6.229], [9.301, 0.424, 6.627], [4.995, 8.309, 10.184], [4.896, 7.31, 8.939], [1.675, 0.043, 8.814], [8.517, 4.153, 8.317], [9.757, 8.275, 7.36], [2.667, 0.768, 7.778], [8.256, 10.382, 10.328], [6.974, 2.64, 11.082], [5.756, 2.429, 12.132], [6.628, 7.547, 6.515], [4.353, 5.955, 9.613], [3.548, 0.779, 11.069], [4.211, 1.732, 9.953], [7.286, 7.025, 12.888], [4.367, 3.67, 6.232], [5.643, 9.037, 11.448], [9.629, 10.08, 11.134], [0.298, 7.53, 12.254], [8.511, 5.176, 11.085], [10.046, 5.561, 15.923], [2.022, 5.938, 6.064], [6.277, 7.185, 8.082], [7.078, 9.508, 10.965], [3.202, 4.806, 6.097], [3.911, 0.792, 6.767], [8.727, 9.536, 7.278], [6.387, 2.941, 9.596], [3.847, 7.892, 7.833], [9.903, 0.326, 12.584], [3.892, 2.138, 5.809], [4.679, 3.568, 7.821], [0.535, 7.675, 8.167], [0.061, 2.708, 6.358], [7.844, 3.85, 11.74], [7.195, 4.681, 5.859], [7.486, 8.92, 6.447], [1.434, 8.998, 8.411], [0.747, 5.16, 5.347], [8.496, 7.44, 13.905], [3.81, 9.864, 5.986], [0.004, 7.153, 9.607], [7.908, 1.386, 10.8], [6.06, 8.144, 12.802], [3.229, 1.792, 12.368], [7.202, 4.192, 7.397], [10.064, 4.243, 6.008], [7.829, 6.606, 11.444], [3.518, 5.664, 10.988], [5.148, 2.332, 8.75], [7.341, 6.294, 5.798], [0.371, 0.977, 8.613], [4.289, 3.09, 12.39], [2.264, 0.108, 10.348], [2.702, 7.331, 5.474], [9.688, 4.899, 7.46], [8.979, 2.593, 8.434], [5.714, 4.137, 5.381], [10.073, 5.218, 11.407], [3.808, 4.085, 11.239], [8.216, 5.073, 9.54], [9.943, 1.676, 7.482], [1.962, 5.938, 10.722], [5.21, 1.019, 7.763], [4.561, 10.202, 11.77], [10.146, 0.914, 23.372], [1.418, 6.863, 17.643], [6.719, 1.898, 19.497], [1.397, 3.307, 21.356], [3.149, 4.724, 21.837], [1.397, 2.062, 22.944], [8.402, 7.306, 22.947], [10.138, 5.748, 18.0], [6.649, 4.726, 21.837], [8.43, 2.987, 19.064], [5.087, 1.679, 17.618], [8.476, 8.273, 19.351], [1.483, 7.064, 14.601], [3.311, 0.402, 17.728], [6.658, 7.202, 19.524], [8.408, 8.556, 21.364], [8.277, 4.403, 17.616], [1.398, 5.835, 21.557], [10.15, 9.971, 21.85], [1.4, 8.556, 21.364], [1.365, 3.168, 19.258], [9.888, 8.843, 15.649], [10.153, 8.603, 23.326], [3.148, 8.605, 23.32], [8.398, 2.06, 22.942], [3.146, 3.357, 23.312], [4.834, 6.868, 17.828], [6.595, 5.791, 18.073], [10.147, 3.356, 23.317], [4.897, 0.586, 21.553], [10.215, 7.166, 19.477], [10.176, 9.671, 19.656], [6.599, 9.714, 19.73], [3.082, 7.217, 19.535], [4.852, 8.328, 19.287], [3.145, 5.756, 18.06], [4.9, 5.839, 21.549], [1.378, 4.362, 17.633], [6.646, 3.356, 23.308], [3.175, 4.452, 19.682], [3.146, 9.973, 21.846], [6.652, 0.369, 18.022], [3.153, 6.162, 23.365], [3.283, 5.328, 15.957], [8.4, 0.583, 21.558], [10.098, 4.442, 19.648], [6.616, 4.419, 19.678], [2.986, 1.966, 19.002], [3.148, 0.916, 23.368], [6.909, 2.967, 15.162], [1.396, 0.584, 21.559], [4.895, 3.312, 21.354], [6.648, 9.974, 21.845], [6.918, 10.4, 15.857], [6.65, 6.162, 23.364], [4.911, 9.621, 17.684], [8.404, 3.307, 21.356], [8.401, 5.836, 21.553], [8.07, 1.336, 15.162], [4.98, 3.012, 19.272], [4.896, 2.062, 22.938], [4.901, 7.309, 22.943], [10.149, 6.161, 23.369], [10.15, 4.722, 21.842], [10.06, 1.502, 15.56], [1.4, 7.308, 22.948], [1.621, 9.79, 17.648], [6.651, 8.604, 23.317], [3.203, 9.753, 19.687], [4.899, 8.561, 21.361], [6.646, 0.916, 23.366], [1.421, 8.407, 19.205], [8.268, 9.516, 17.804], [8.407, 6.935, 17.725], [4.954, 4.296, 17.709], [4.288, 3.828, 13.826], [8.174, 1.635, 17.436], [3.957, 6.476, 12.29], [0.116, 1.745, 12.522], [7.842, 8.324, 15.919], [4.603, 3.031, 15.885], [10.311, 1.986, 18.894], [6.591, 6.212, 16.008], [4.574, 6.097, 14.231], [0.491, 9.909, 13.465], [6.636, 5.691, 13.528], [1.338, 4.051, 14.398], [8.039, 4.87, 15.163], [1.334, 1.874, 14.265], [2.973, 1.461, 15.985], [10.613, 8.165, 14.023], [1.38, 5.42, 15.46], [10.12, 0.225, 17.445]]}, "notes_on_the_results": {"known_limit": "Where our DFT code holds a lanthanide's 4f shell in the core, it uses pslibrary's PAW files with an added f projector. That projector was set by agreement with VASP, so a repeat in VASP isn't wholly independent. "}, "run_times": ["melt and quench of 2 cells with the learned potential PET-MAD, 64 runs (165 atoms): 2,053 to 5,616 s each on 4 vCPUs (AMD EPYC, Intel Xeon).", "r²SCAN relaxation in our DFT code, 128 runs (165 atoms): 130 to 933 s each on 16 vCPUs (AMD EPYC, Intel Xeon).", "HSE06 single point in our DFT code, 4 runs (165 atoms): 661 to 766 s each on 16 vCPUs (AMD EPYC)."]}